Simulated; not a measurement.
{"formula": "CaCu4Ga", "space_group": "P-6m2", "property": "relaxed structure and formation energy", "method": {"name": "r²SCAN", "program": "dft", "known_error": "On alloys and other crystals with few anions or none in our tests, it missed measured formation enthalpies by 0.05 eV per atom and volumes by 1.5% on average. Its competing phases and elements may have used any of our builds. Put on one zero, their energies agreed within 0.13 meV per atom in nine of ten, but about one magnetic run in fifty ended in another state."}, "notes": ["A learned potential took the relaxation's first steps, and DFT finished it. No distortion of lower symmetry was looked for, except any that an order of spins or orbitals brings, so the crystal may be unstable against one.", "The hull is built from a list of measured and predicted phases of these elements, in the same method. Most of those were relaxed by a learned potential and then loosely by DFT, which in a few left the potential's cell as it was.", "In our tests the cohesive energies of 22 transition metals missed by 0.4 eV per atom on average, and a compound carries its elements' errors in proportion.", "The states at the Fermi level are averaged over about 0.1 eV.", "A label such as Cu1 counts that element's sites, in the structure's order.", "The formation energy is relative to fcc Ca, fcc Cu and α-Ga."], "caution": "Some of these results are doubtful; see the notes after them.", "values": {"formation_energy_eV_per_atom": -0.209, "energy_above_hull_meV_per_atom": 0, "cohesive_energy_eV_per_atom": 3.63, "band_gap_eV": 0.0, "states_at_fermi_level_per_eV_per_atom": 0.34, "unenhanced_sommerfeld_coefficient_mJ_per_K2_per_mol_of_atoms": 0.81, "density_g_per_cm3": 6.58, "volume_Å3_per_atom": 15.31, "magnetic_order": "none", "dimensions_of_bonding": 3, "is_polar": false, "nearest_neighbours_Å": {"Cu–Cu": 2.48, "Cu–Ga": 2.5, "Ca–Cu": 2.97}, "neighbours": {"Ca": "15 Cu (3 at 2.97 and 12 at 3.26 Å) and 3 Ga at 2.97 Å", "Cu1": "6 Cu at 2.48 Å, 3 Ca at 2.97 Å and 3 Ga at 2.97 Å", "Cu2": "6 Cu (2 at 2.48, 2 at 2.55 and 2 at 2.60 Å), 2 Ga at 2.50 Å and 4 Ca at 3.26 Å [icosahedron]", "Ga": "9 Cu (6 at 2.50 and 3 at 2.97 Å) and 3 Ca at 2.97 Å"}, "lowest_mixture_of_other_formulas": [{"formula": "Ca2Cu7Ga3", "space_group": "P2/m", "share_of_atoms": 0.667, "formation_energy_eV_per_atom": -0.256, "structure_is_by_analogy": true}, {"formula": "CaCu5", "space_group": "P6/mmm", "share_of_atoms": 0.333, "formation_energy_eV_per_atom": -0.115, "structure_is_from": "the Materials Project"}], "energy_above_that_mixture_meV_per_atom": 0}, "structure": {"cell": {"a": 5.149, "c": 4.001}, "sites": [["Ca", "1a", 0, 0, 0], ["Cu", "1c", "1/3", "2/3", 0], ["Cu", "3k", 0.4982, 0.5018, 0.5], ["Ga", "1e", "2/3", "1/3", 0]], "relaxed_in": "r²SCAN", "before_relaxation": {"source": "a calculated one, made by putting other elements into a structure from the Materials Project or the Crystallography Open Database and relaxing it with the learned potential PET-OMat", "space_group": "P-6m2", "cell": {"a": 5.218, "c": 4.023}, "sites": [["Ca", "1a", 0, 0, 0], ["Cu", "1c", "1/3", "2/3", 0], ["Cu", "3k", 0.4982, 0.5018, 0.5], ["Ga", "1e", "2/3", "1/3", 0]]}}, "notes_on_the_results": {"notes": ["Another structure of this formula, one built by analogy with a form of CeCu₄Ga, in space group Cmmm, lies 3 meV per atom below the crystal, which counts as a tie, and has nearly the same volume.", "No lower state came from starting with parallel spins."]}, "run_times": {"relaxation_and_ground_state": ["The learned potential PET-MAD, first guess at the structure, which DFT may not use (6 atoms): 9 s on 4 vCPUs (AMD EPYC).", "r²SCAN single point, 5 runs (6 atoms): from 8 s (150 k-points, spin-polarised) to 16 s (1,200 k-points) on 4 vCPUs (AMD EPYC), summing to 54 s.", "r²SCAN relaxation (6 atoms, 490 k-points, 4 steps): 15 s on 4 vCPUs (AMD EPYC).", "r²SCAN single point with band energies (6 atoms, 640 k-points, bands at 209 k-points): 27 s on 4 vCPUs (AMD EPYC).", "Together these used 7.0 vCPU-minutes."]}}